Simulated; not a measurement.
{"fragment": "Si3H8", "formula": "Si3H8", "covered_by": "(Cp)*, 3 in the cell, or 1.9 a nm²", "abbreviations": {"Cp": "cyclopentadienyl, C5H5"}, "face": "NiSi(111)", "about": "Part of a network of reactions for the thermal atomic layer deposition of NiSi on itself. The slab was cut from the crystal at rev-vdW-DF2's lattice (a = 5.156, b = 3.364, c = 5.600 Å), and is 8.2 Å thick, with its lowest 57% of atoms held and Ni and Si outermost. In rev-vdW-DF2 it had the lowest surface energy, by only 1 to 3%, of 39 endings of 9 low-index faces that aren't polar, each in its smallest cell, at chemical potentials midway between those of the film's equilibria with its two neighbouring solids. In rev-vdW-DF2's tests of this slab with Cl, CO and an adatom, a finer k-mesh than the energies' moved an energy of adsorption by up to 0.01 eV (0.8%), a wider cell (where the site was the same) by 0.009 eV (0.7%), and more held layers by 0.03 eV (2.3%), where the percentages are of those energies' mean size.", "method": "Plane-wave PAW DFT in our DFT code. rev-vdW-DF2 made the structures and vibrations, from starts that learned potentials proposed, and r²SCAN+rVV10, optB88-vdW and RPBE are single points on those structures. optB88-vdW is close kin to rev-vdW-DF2, so their agreement shows little. RPBE has no dispersion, so it binds large fragments too weakly, to the slab and to each other. A star marks what is adsorbed. Energies are electronic, with no zero-point energy unless they say so. PET-MAD ran with D3 dispersion. The slab is Ni56Si64, with its lowest 68 atoms held, in a cell of 1.54 nm² by 27.5 Å, with a dipole correction. Its k-mesh is 2×2 shifted for structures and 3×3 shifted for energies, which are extrapolated from a Gaussian smearing of 0.2 eV. Each energy had a search for lower electronic states. rev-vdW-DF2's also tested for a magnet, and the other methods have spin only where it found one. In a bond or a structure the slab's atoms are marked (s) and the layer's (l), and z is from the slab's highest atom under the layer alone. Atoms count as bonded within 1.22 times the sum of their covalent radii plus 0.1 Å, and hollows of different stacking aren't told apart. Wavenumbers are with the slab held still, so by the reduced mass the stretch of a bond to one of its atoms is too low, by up to about half where that atom is much the lighter. The layer is held still too, so the stretch of a heavy atom's bond to one of its light atoms can be several times too low. The layer's copies are spectators, and whatever the equation names is added to them. Every structure has that same count, which stay whole on the slab but are arranged anew, and its energy is taken against the layer alone, as its own search arranged it, which needn't be the lowest way. What is added can squeeze the spectators into the rest of a small cell, which can cost more than on a wide face at this coverage. Only a metal atom that is added, bare or in a complex, may bond to spectators, and not if one of its ligands is their like. Any other bond to one counts as another species, and so as another step. Whether such a layer would form, or last at a process's temperature, isn't tested here.", "the_layer_alone_in_rev-vdW-DF2": {"copies_by_their_bonds": {"C to 1 Si (×3)": 3}}, "known_errors": ["Against 9 binding energies of H, O and small molecules on Ru, Rh and Ir, derived from measurements, the mean absolute error was 0.33 eV (29% of the mean size) in rev-vdW-DF2, 0.49 (43%) in r²SCAN+rVV10, 0.33 (29%) in optB88-vdW and 0.29 (25%) in RPBE. In rev-vdW-DF2, all of them were too strong. RPBE's error is mostly that of NH₃ and two alkanes, which it binds too weakly or not at all. In rev-vdW-DF2, 7 differences between them of over 0.2 eV (0.61 on average) were 25% off, and 100% had the right sign. So rev-vdW-DF2 missed our pass mark (0.2 eV and 25%, with differences under 50% off and 85% right in sign). Trends between faces are barely tested. No measured case had a halogen, a precursor or a large ligand, or was on Mo or a compound.", "That check is of clean faces. Among spectators only two values were checked, water's binding among O on Ru and CO's barrier to burning among O on Rh (with 0.44 of a layer, against the measured 0.5), and the mean absolute error was 0.18 eV (20% of the mean size) in rev-vdW-DF2, 0.33 (37%) in r²SCAN+rVV10, 0.18 (21%) in optB88-vdW and 0.27 (30%) in RPBE. These are too few for a pass.", "A lower arrangement may exist. A fragment that is no step's reactant has seldom had such a start.", "Of 161 random states and tops on covered faces, a search twice as long from another seed found one lower by over 0.1 eV for 29 (18%), by 1.12 eV at most, and only a higher one for 25. It found one for 1 of the 2 that had none.", "In 14 random cases with no spin in the narrower cells, VASP's r²SCAN+rVV10 gave the saddles' heights over their two ends within 0.008 eV of this program's on average (1.0% of their mean size), and 0.04 eV at worst."], "search": "The learned potential PET-MAD relaxed 112 starts, and then 64 changes to the lowest. The starts brought the free molecule down onto the layer or into a hole in it, or took its poses from the clean face, so a lower form may lie behind a barrier. Some were set aside, as it broke up (9 starts). Another learned potential relaxed the lowest again. DFT relaxed 5 of the proposed structures.", "reaction": "Si3H8(g) → Si3H8*", "its_energy_eV": {"covered": {"rev-vdW-DF2": -0.59, "r²SCAN+rVV10": -0.58, "optB88-vdW": -0.79, "RPBE": 0.37, "range": "1.16 eV, 199% of their mean size (0.21 eV without RPBE)", "signs": "differ, but only by RPBE's"}, "clean": {"rev-vdW-DF2": -0.6, "r²SCAN+rVV10": -0.63, "optB88-vdW": -0.67, "RPBE": 0.28}}, "rise_from_the_clean_face_eV": {"rev-vdW-DF2": 0.0, "r²SCAN+rVV10": 0.05, "optB88-vdW": -0.12, "RPBE": 0.1, "range": "0.22 eV, of values near zero (0.17 eV without RPBE)", "signs": "differ"}, "entrance": "PET-MAD pressed the molecule through the layer onto the slab and lifted it off in several ways, and DFT relaxed only the highest point of the lowest one or two, with the height of its centre held and springs that keep its bonds from stretching far, which can raise it. A point whose layer then moved by over 0.8 Å is passed over, so the easiest way in may be lower. It lay 4.7 Å from the slab, and at -0.21 eV against the free molecule in rev-vdW-DF2. So no clear barrier over the gas was seen, but the potential may hide one further in. The layer moved by up to 0.6 Å in that relaxation, so a point further in may lie higher.", "in_rev-vdW-DF2": {"bonded": "it lies clear of the slab", "bonded_on_the_clean_face": "no bond to the slab", "bonds_to_the_slab_Å": "none, and the nearest contact is 2.95 Å", "own_bonds_Å": {"Si1–H2": 1.5, "Si1–H3": 1.49, "Si1–H4": 1.5, "Si1–Si5": 2.35, "Si5–H6": 1.5, "Si5–H7": 1.5, "Si5–Si8": 2.35, "Si8–H9": 1.5, "Si8–H10": 1.5, "Si8–H11": 1.5}, "bader_charge_e": -0.06, "bader_charges_e": {"Si1": 1.94, "Si5": 1.27, "Si8": 1.91}, "work_function_eV": {"the_layer_alone": 3.72, "with_it": 3.97}, "wavenumbers_cm-1": "36 45 50 56 72 96 106 146 177 331 385 421 438 460 550 560 657 668 836 848 884 894 904 908 919 2097 2103 2114 2120 2135 2142 2146 2152", "to_the_nearest_spectators_Å": ["Si1–H(l) 2.95", "H6–H(l) 3.06", "Si5–H(l) 3.14"], "structure_Å": "Si1 0.00 0.00 3.53; H2 0.04 -0.46 4.95; H3 1.40 0.03 3.01; H4 -0.79 -0.99 2.72; Si5 -0.86 2.19 3.52; H6 -1.78 2.51 2.38; H7 -1.63 2.39 4.79; Si8 1.02 3.59 3.58; H9 2.01 2.99 4.54; H10 1.68 3.69 2.23; H11 0.69 4.96 4.06; H(l) 1.69 -2.13 2.37; H(l) -4.39 3.99 2.96; H(l) -3.05 0.23 2.42"}, "notes": ["Some of the clean face's values are from a cell of another width."], "doubts": ["Some of these results are doubtful; see the notes after them."], "notes_on_the_results": {"doubts": ["In rev-vdW-DF2 3 of 5 starts of Si3H8* on the clean face didn't stay as they were. The lowest of those became SiH3SiH2SiH2* + H*, 0.87 eV below the given state, which may be short-lived."]}, "run_times": ["a search for a fragment's layers with the learned potential PET-MAD (200 atoms): 3,803 s on 16 vCPUs (AMD EPYC).", "anneals by molecular dynamics, and relaxations with a learned potential, and not DFT (150 atoms): 98 s on one shared H100.", "relaxations with a learned potential, and not DFT, 2 runs (150 to 161 atoms): 2 to 3 s each on one shared H100.", "rev-vdW-DF2 relaxation of a slab in our DFT code, 9 runs (150 to 161 atoms): 101 to 1,468 s each on 16 vCPUs (AMD EPYC, Intel Xeon).", "rev-vdW-DF2 single point on a slab in our DFT code, with a search for lower electronic states, 7 runs (150 to 161 atoms): 87 to 988 s each on 16 vCPUs (AMD EPYC, Intel Xeon).", "a search for a fragment's poses with the learned potential PET-MAD (131 atoms): 1,126 s on 16 vCPUs (AMD EPYC).", "a search for a fragment's poses among spectators with the learned potential PET-MAD (161 atoms): 3,266 s on 16 vCPUs (Intel Xeon).", "r²SCAN+rVV10 single point on a slab in our DFT code, with a search for lower electronic states, 4 runs (150 to 161 atoms): 307 to 765 s each on 16 vCPUs (AMD EPYC, Intel Xeon).", "optB88-vdW single point on a slab in our DFT code, with a search for lower electronic states, 4 runs (150 to 161 atoms): 88 to 286 s each on 16 vCPUs (AMD EPYC, Intel Xeon).", "RPBE single point on a slab in our DFT code, with a search for lower electronic states, 4 runs (150 to 161 atoms): 64 to 174 s each on 16 vCPUs (AMD EPYC, Intel Xeon).", "rev-vdW-DF2 force constants of an adsorbate by finite differences in our DFT code, 2 runs (161 atoms): 1,213 to 1,747 s each on 16 vCPUs (AMD EPYC, Intel Xeon).", "rev-vdW-DF2 relaxation with a molecule's height held in our DFT code, with the learned potential PET-MAD choosing the steps, 2 runs (161 atoms): 262 to 427 s each on 16 vCPUs (AMD EPYC, Intel Xeon)."]}